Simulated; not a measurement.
{"formula": "Cs2AgCl2F2", "space_group": "Cmce", "property": "magnetic ordering temperature, exchange couplings and magnons", "method": {"name": "r²SCAN+rVV10 fit to collinear orders' energies, with a classical Monte Carlo", "program": "The DFT code and UppASD 6.0.2", "known_error": "Our tests had too few crystals with such spins to give its error."}, "notes": ["These values belong to the calculated collinear order, which may well not be the real one, and another order would have others.", "The couplings are from the energies of collinear orders, with the relaxed crystal held. 14 runs were made, in cells of up to 28 atoms. The k-meshes have 36 to 75 points.", "The Curie–Weiss temperature is much rougher than an ordering temperature, and can have the wrong sign where couplings compete.", "With the same couplings, quantum spins S would have mean-field and Curie–Weiss temperatures (S + 1)/S times as large as these classical ones.", "The remaining notes are on the crystal's structure and ground state.", "Without a U, the gap in r²SCAN+rVV10 of a compound with moments on an open d shell can be several times too narrow.", "r²SCAN+rVV10 can choose the wrong magnetic order, or give one to a crystal that really has none."], "caution": "Some of these results are doubtful; see the notes after them.", "structure": {"cell": {"a": 15.732, "b": 6.819, "c": 6.818}, "sites": [["Cs", "8d", 0.3772, 0, 0], ["Ag", "4a", 0, 0, 0], ["Cl", "8d", 0.1564, 0, 0], ["F", "8f", 0, 0.2192, 0.2192]], "relaxed_in": "r²SCAN+rVV10", "starting_structure": "a calculated one, made by putting other elements into a structure from the Materials Project or the Crystallography Open Database and relaxing it with the learned potential PET-OMat"}, "values": {"curie_temperature_K": null}, "ground_state": {"method": "r²SCAN+rVV10", "program": "dft", "energy_above_hull_meV_per_atom": 8, "magnetic_order": "ferromagnetic", "kind_of_order_is_decided_in_this_method": false}, "notes_on_the_results": {"notes": ["The fit is too poor for any of the figures below to be given as a value. Such a misfit comes from couplings of more than two spins, from orbitals that are filled differently in different orders, or from longer couplings than could be fitted.", "They are fitted to E = −Σ J e·e over pairs of unit vectors, so a positive J favours parallel spins. There are 5 couplings, out to 8.6 Å, which take in those of longer bonds. Of the couplings, 4 are too small to tell from none, and taken as none. The fit misses the energies by 0.78 meV per spin, where those energies span 12 meV per spin. The spins are Ag 1.0 μB, by the orders' net moments. Divalent silver is like divalent copper, for which KCuF₃ came out over four times too warm, and it has hardly been tested here.", "The chief couplings in meV, each with the first atom's number of such neighbours: Ag–Ag +2.65 (4 at 4.82 Å).", "All of one atom's couplings add up to: Ag +10.6 meV.", "In the model this order is stable against every small turn, so no spiral, canting or other order lies lower.", "In a classical Monte Carlo (UppASD) it orders at 17 K, against 41 K in mean field. In one direction its order has next to no stiffness, since its layers or chains are hardly coupled or since couplings cancel, and a lone layer or chain of such spins never quite orders. So the Monte Carlo's figure is only an estimate: the temperature at which the order spreads across the finite sample that was simulated, or across one of its layers. Whether and where the real crystal orders would depend on its anisotropy and on quantum fluctuations, which are left out. The Curie–Weiss temperature is +41 K for these classical spins.", "Magnons, by UppASD's linear spin-wave theory without anisotropy: their band is 42 meV wide, and some spins twist almost freely, at least in one direction, so no stiffness is given for the long waves.", "The remaining notes are on the crystal's structure and ground state.", "The magnetic order is undecided, since the lowest states are too close to rank with confidence."]}, "run_times": {"this_property": ["r²SCAN+rVV10 single point, 14 runs (spin-polarised): from 13 s (14 atoms, 75 k-points) to 37 s (28 atoms, 45 k-points) on 16 vCPUs, summing to 5.8 min.", "UppASD, classical Heisenberg Monte Carlo temperature scan with the model's ground state and spin waves (2 spins and 4 couplings per cell, supercells of some thousands of spins): 27 s on 16 vCPUs (AMD EPYC).", "Together these used 99 vCPU-minutes."]}}